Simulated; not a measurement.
{"subject": "Diffusion of one W adatom on Cu(100) with Si in a quarter of its top layer", "series": ["Adatoms on Cu(100) with Si in a quarter of its top layer, in which the adatom changes", "W adatoms on Cu(100), with a solute in a quarter of its top layer, in which the solute changes"], "substrate": "The cell has Cu₇₆Si₄ and one adatom, in 10.07 × 10.07 Å at 90°, and is 22.6 Å high. It was cut from the fcc crystal (a = 3.561 Å in r²SCAN+rVV10), with close-packed rows along x, and its lowest 32 atoms are held. The added element's arrangement is a chosen model, p(2×2), and wasn't compared with others, such as mixed, clustered or misfitted ones. The clean slab was relaxed in each semilocal method, also from one random shake, which found nothing lower by over 0.02 eV. No other reconstruction was tried, whatever the real face does.", "method": {"r²SCAN+rVV10": "Plane-wave PAW in the DFT code, with a cutoff of 450 eV (the middle of a smooth one), 3 × 3 k-points centred on Γ, Gaussian smearing of 0.15 eV extrapolated to zero, and a dipole correction. Spin is collinear, with a free moment. Each site and saddle is converged to 0.03 eV/Å on DFT's own forces, and each saddle's DFT curvature along its path is negative or nearly zero, unless a doubt says otherwise. Forces had an SCF tolerance of 1e-6 eV an atom, which is looser than the default. Each energy had the default, and the program's search for lower electronic states.", "PBEsol": "Converged in the same way at its own lattice constant (+0.1%), with a cutoff of 420 eV. r²SCAN+rVV10's points didn't give its barriers, so it had a search of its own, from those paths.", "RPBE": "Converged in the same way at its own lattice constant (+3.2%), with a cutoff of 420 eV. r²SCAN+rVV10's points didn't give its barriers, so it had a search of its own, from those paths.", "search": "The learned potential PET-MAD-S v1.6.0 and then PET-OMat-S v1.0.0, corrected to this case's 27 r²SCAN+rVV10 points, proposed the structures. From 9 unlike places it found 1 site and traced 2 paths between sites, and 5 exchanges with one surface atom, of which DFT followed the lowest if it came within about 0.6 eV of the hops. Every energy here is DFT's, but which sites a saddle joins, and the stability of each point in other directions, rest on that corrected potential.", "left_out": "The energies have no zero-point or thermal part, and no spin–orbit coupling. The cell is neutral, and the surface has no defects but those named."}, "known_errors": ["No measurement on a strained, capped, alloyed or partly covered metal was compared. Against 87 measured barriers on flat faces, mostly of metals, r²SCAN+rVV10's median error is 26% (0.08 eV), more often too high than too low, which misses our mark of 20%. Between cases that share an adatom or a substrate and differ by over 0.1 eV, it has the right order in 169 of 186 pairs, with a mean error of 47% of the mean difference. The measurements have errors too, and those of different laboratories sometimes differ severalfold. On the 67 that all three have, the median errors are 25% in r²SCAN+rVV10, 26% in PBEsol and 19% in RPBE.", "Against 26 measured adsorption energies of metal atoms, nearly all on metals, r²SCAN+rVV10's median error is 26% (0.53 eV; always guessing the measured median gives 15%), and it binds too strongly in 21. That misses our mark of 10%.", "A harder search from other starts, begun on another potential, was made for 24 random cases of this sort. It changed none of 31 barriers by over 0.03 eV, and 2 more had a value in only one of the searches. Rearranged structures are only met by chance, and it met one over 0.1 eV below the usual search's lowest in 1 of those cases. In one its lowest site was 1.6 eV (20%) higher.", "In 15 random cases on flat metals, two more layers with a finer k-mesh and more vacuum changed barriers by a mean of 0.01 eV (2% of their mean size) and at most 0.03 eV, and adsorption energies by a mean of 0.04 eV (1% or less of their mean size) and at most 0.14 eV. In 1 case the larger cell gave no barrier. In one more the two cells' lowest sites were unlike structures, 2.8 eV apart.", "In 11 random cases on flat metals, a wider cell changed barriers by a mean of 0.01 eV (3% of their mean size) and at most 0.07 eV, and adsorption energies by a mean of 0.04 eV (1% of their mean size) and at most 0.11 eV. In one more the two cells' lowest sites were unlike structures, 1.1 eV apart."], "meanings": "An adsorption energy is from the clean slab and the free atom, and is negative where the atom binds. A barrier for hopping is the highest saddle on the lowest route that was found from the adatom's lowest site to a copy of it, less that site's energy. A structure counts as rearranged, and not as a site, if an atom of the slab has left its place, or if the adatom lies over 2 Å below where it would touch the slab from above (by covalent radii). In an exchange the adatom takes a surface atom's place, and that atom becomes the adatom. Its barrier also counts from the lowest site.", "doubts": ["Some of these results are doubtful; see the notes after them."], "energies_eV": {"barrier for hopping, in the easiest direction": {"r²SCAN+rVV10": 1.177, "PBEsol": 1.372}, "barrier for exchange with a surface atom": {"r²SCAN+rVV10": 0.061, "PBEsol": 0.03}, "adsorption energy": {"r²SCAN+rVV10": -3.704, "PBEsol": -4.527}, "energy after an exchange, from the adatom's lowest site": {"r²SCAN+rVV10": -1.849}, "adsorption energy in the rearranged structure": {"r²SCAN+rVV10": -5.552}}, "not_found": ["RPBE has no barrier for hopping in the easiest direction, as the starts that were followed sank or reacted on the learned potential. That is no proof that DFT has no site on the surface."], "agreement_between_methods": ["The barrier for hopping spans 0.195 eV among these 2 methods, or 15% of their mean size.", "The adsorption energy spans 0.823 eV among these 2 methods, or 20% of their mean size.", "Of the easiest hop and exchange, exchange is lower in r²SCAN+rVV10 and PBEsol.", "They agree on the sign of each energy that more than one of them gives."], "rates_per_second": {"about": "At 25, 100, 250 and 400 °C, for crossing one copy of that saddle from the site that its barrier counts from, by transition-state theory with no tunnelling or recrossing. Every method takes r²SCAN+rVV10's prefactors, which treat the adatom alone, on a held slab, as a quantum harmonic oscillator. The prefactors haven't been checked against measurements, and an error of 0.1 eV in a barrier changes a rate 49-fold at 25 °C and 5.6-fold at 400 °C.", "hopping, in the easiest direction": {"prefactor": "4.2e12, 4.2e12, 4.1e12, 4.1e12 (from vibrations of 2.8, 2.8 and 3.7 THz at the site, and 2.2 and 3.2 THz across the saddle)", "r²SCAN+rVV10": "5.3e-8, 5.3e-4, 1.9e1, 6.4e3", "PBEsol": "2.7e-11, 1.2e-6, 2.5e-1, 2.2e2", "fastest_over_slowest": "2.0e3, 4.3e2, 76, 29"}, "exchange with a surface atom": {"prefactor": "4.2e12, 4.2e12, 4.1e12, 4.1e12 (assumed to be that for hopping in the easiest direction, so these rates may be tenfold off or more)", "note": "The barrier is under 3 kT from 25 °C in r²SCAN+rVV10 and PBEsol. The motion is then no longer by separate hops, and the rate is only a scale.", "r²SCAN+rVV10": "3.9e11, 6.3e11, 1.1e12, 1.4e12", "PBEsol": "1.3e12, 1.6e12, 2.1e12, 2.5e12", "fastest_over_slowest": "3.3, 2.6, 2, 1.7"}}, "routes_in_r²SCAN+rVV10": {"barrier for hopping, in the easiest direction": "Routes of this height span the whole plane. On the corrected potential one of them has 2 moves, of 2.2 and 2.8 Å, and advances by (0.0, 5.0) Å.", "barrier for exchange with a surface atom": "On the corrected potential the Si atom that is pushed out ends 3.3 Å from where the adatom was."}, "sites_and_saddles_in_r²SCAN+rVV10": {"lowest site": {"place": "0.2 Å from a fourfold hollow", "nearest_neighbours_A": "1 Si at 2.36, 2 Cu at 2.48, 1 Cu at 2.53", "height_over_the_clean_slab's_outermost_atom_A": 1.53, "most_displaced_atom_of_the_slab": "Cu, by 0.26 Å", "adatom's_Bader_charge_e": 0.08, "adatom's_Hirshfeld_moment_muB": 2.53, "cell's_moment_muB": 3.25, "change_in_the_work_function_eV": -0.32, "atoms_around_the_adatom_A": "W 0.00 0.00 0.00; Si 1.27 1.27 -1.54; Cu -1.66 1.13 -1.46; Cu 1.13 -1.66 -1.46; Cu -1.43 -1.43 -1.52; Cu -0.14 -0.14 -3.22; Cu -0.16 2.33 -3.27; Cu 2.33 -0.16 -3.27; Cu 1.12 3.69 -1.55; Cu 3.69 1.12 -1.55; Cu -1.42 3.61 -1.57; Cu 3.61 -1.42 -1.57"}, "saddle of the hop": {"energy_over_the_lowest_site_eV": 1.177, "place": "a bridge", "nearest_neighbours_A": "1 Cu at 2.43, 1 Cu at 2.45", "height_over_the_clean_slab's_outermost_atom_A": 1.89, "most_displaced_atom_of_the_slab": "Cu, by 0.16 Å", "adatom's_Bader_charge_e": 0.26, "adatom's_Hirshfeld_moment_muB": 4.02, "cell's_moment_muB": 4.77, "change_in_the_work_function_eV": -0.33, "adatom's_rough_share_of_the_motion_along_the_path": 0.89, "atoms_around_the_adatom_A": "W 0.00 0.00 0.00; Cu -1.27 0.00 -2.07; Cu 1.45 0.00 -1.98; Cu -1.21 2.47 -1.81; Cu -1.21 -2.47 -1.81; Si 1.30 2.48 -1.88; Si 1.30 -2.48 -1.87; Cu 0.08 1.28 -3.71; Cu 0.08 -1.28 -3.71; Cu -3.71 0.00 -1.90"}, "saddle of the exchange": {"energy_over_the_lowest_site_eV": 0.061, "nearest_neighbours_A": "1 Si at 2.35, 2 Cu at 2.42, 1 Cu at 2.57", "height_over_the_clean_slab's_outermost_atom_A": 1.27, "most_displaced_atom_of_the_slab": "Si, by 0.79 Å", "adatom's_Bader_charge_e": 0.05, "adatom's_Hirshfeld_moment_muB": 2.11, "cell's_moment_muB": 2.61, "change_in_the_work_function_eV": -0.18, "adatom's_rough_share_of_the_motion_along_the_path": 0.28, "atoms_around_the_adatom_A": "W 0.00 0.00 0.00; Si 1.47 1.47 -1.09; Cu -1.85 0.97 -1.21; Cu 0.97 -1.85 -1.21; Cu -1.59 -1.59 -1.26; Cu -0.29 -0.29 -2.90; Cu 2.16 -0.29 -2.93; Cu -0.29 2.16 -2.93; Cu 0.85 3.67 -1.22; Cu 3.67 0.85 -1.22; Cu 3.45 -1.65 -1.30; Cu -1.65 3.44 -1.30"}, "end of the exchange": {"energy_over_the_lowest_site_eV": -1.849, "nearest_neighbours_A": "1 Si at 2.38, 1 Cu at 2.55, 2 Cu at 2.56, 2 Cu at 2.57, 1 Cu at 2.61, 2 Cu at 2.71", "height_over_the_clean_slab's_outermost_atom_A": 0.06, "most_displaced_atom_of_the_slab": "Si, by 2.36 Å, with its neighbours 1 Cu at 2.35, 2 Cu at 2.36, 1 W at 2.38 Å", "place": "in the place of the atom that it pushed out", "adatom's_Bader_charge_e": 0.28, "adatom's_Hirshfeld_moment_muB": 0.0, "change_in_the_work_function_eV": 0.31, "atoms_around_the_adatom_A": "W 0.00 0.00 0.00; Si 1.33 1.33 1.45; Cu -1.20 -1.20 -1.90; Cu -1.18 1.33 -1.85; Cu 1.33 -1.18 -1.85; Cu -2.57 0.11 -0.05; Cu 0.11 -2.57 -0.05; Cu 1.33 1.33 -1.81; Cu 0.09 2.71 -0.01; Cu 2.71 0.09 -0.01; Cu -2.36 -2.36 -0.08; Cu -2.38 2.57 -0.09; Cu 2.57 -2.38 -0.09; Cu 0.08 0.08 -3.65; Cu 2.63 2.63 -0.01"}}, "in_the_other_searches": {"PBEsol": {"lowest site": {"place": "0.2 Å from a fourfold hollow", "nearest_neighbours_A": "1 Si at 2.32, 2 Cu at 2.41, 1 Cu at 2.47", "size_of_the_adatom's_moment_muB": 0.99}, "saddle of the easiest hop": {"nearest_neighbours_A": "1 Cu at 2.28, 1 Cu at 2.39, 1 Si at 2.52", "size_of_the_adatom's_moment_muB": 0.58}}}, "clean_surface": {"work_function_eV": {"r²SCAN+rVV10": 4.64, "PBEsol": 4.64, "RPBE": 4.36}, "top_layer's_d_band_centre_from_the_Fermi_level_eV": {"r²SCAN+rVV10": {"Cu": -2.78}}}, "free_atom": {"moment_muB": {"r²SCAN+rVV10": 6.0, "PBEsol": 6.0, "RPBE": 6.0}, "note": "Each is that method's lowest state, while the real atom has 4 unpaired electrons (by ASE's table)."}, "notes_on_the_results": {"doubts": ["The search met a structure in which the atom has gone beneath the surface, or displaced or reacted with its atoms, and which is 1.85 eV lower in r²SCAN+rVV10 and 1.88 eV lower in PBEsol. So any barriers are those of a metastable adatom. In r²SCAN+rVV10 that structure is the exchange's end.", "The methods give the adatom unlike spins at its lowest site, with 2.5 μB in r²SCAN+rVV10 and 1.0 μB in PBEsol."]}, "run_times": ["r²SCAN+rVV10 relaxation of a bulk metal in the DFT code (1 atoms): 8 s on 8 vCPUs (AMD EPYC).", "r²SCAN+rVV10 relaxation of a clean slab (80 atoms): 371 s on 16 vCPUs (AMD EPYC).", "search for sites and paths on the learned potential PET-MAD-S v1.6.0 (81 atoms): 1,095 s on 8 vCPUs (AMD EPYC).", "r²SCAN+rVV10 single points that steer the search in the DFT code, 9 runs (81 atoms): 178 to 444 s each on 16 vCPUs (AMD EPYC, AMD EPYC 9755, Intel Xeon, Intel Xeon 6975P-C).", "search for sites and paths on the learned potential PET-OMat-S v1.0.0, corrected to the DFT points so far, 8 runs (81 atoms): 191 to 498 s each on 8 vCPUs (AMD EPYC, Intel Xeon).", "r²SCAN+rVV10 points that settle a minimum, and its search for lower states, in the DFT code, 3 runs (81 atoms): 854 to 2,145 s each on 16 vCPUs (Intel Xeon, Intel Xeon 6975P-C).", "r²SCAN+rVV10 points that settle a saddle, and its search for lower states, in the DFT code, 2 runs (81 atoms): 499 to 1,037 s each on 16 vCPUs (AMD EPYC, Intel Xeon 6975P-C).", "r²SCAN+rVV10 single point of a clean slab, with the search for lower states, in the DFT code (80 atoms): 355 s on 16 vCPUs (AMD EPYC).", "r²SCAN+rVV10 states of a free atom in the DFT code (1 atoms): 31 s on 8 vCPUs (AMD EPYC).", "r²SCAN+rVV10 single points for the adatom's vibrations in the DFT code, 2 runs (81 atoms): 924 to 1,635 s each on 16 vCPUs (AMD EPYC 9755, Intel Xeon).", "PBEsol relaxation of a bulk metal in the DFT code (1 atoms): 7 s on 8 vCPUs (AMD EPYC).", "PBEsol relaxation of a clean slab, 2 runs (80 atoms): 21 to 216 s each on 16 vCPUs (AMD EPYC).", "PBEsol single point of a clean slab, with the search for lower states, in the DFT code (80 atoms): 249 s on 16 vCPUs (AMD EPYC).", "PBEsol states of a free atom in the DFT code (1 atoms): 13 s on 8 vCPUs (AMD EPYC).", "PBEsol points that settle a minimum, and its search for lower states, in the DFT code, 2 runs (81 atoms): 469 to 532 s each on 16 vCPUs (Intel Xeon, Intel Xeon 6975P-C).", "PBEsol points that settle a saddle, and its search for lower states, in the DFT code, 2 runs (81 atoms): 551 to 1,237 s each on 16 vCPUs (Intel Xeon 6975P-C).", "PBEsol single points that steer the search in the DFT code, 3 runs (81 atoms): 133 to 284 s each on 16 vCPUs (AMD EPYC, Intel Xeon).", "RPBE relaxation of a bulk metal in the DFT code (1 atoms): 6 s on 8 vCPUs (AMD EPYC).", "RPBE relaxation of a clean slab, 2 runs (80 atoms): 19 to 219 s each on 16 vCPUs (AMD EPYC).", "RPBE single point of a clean slab, with the search for lower states, in the DFT code (80 atoms): 231 s on 16 vCPUs (AMD EPYC).", "RPBE states of a free atom in the DFT code (1 atoms): 13 s on 8 vCPUs (AMD EPYC).", "RPBE points that settle a minimum, and its search for lower states, in the DFT code (81 atoms): 1,169 s on 16 vCPUs (AMD EPYC).", "RPBE points that settle a saddle, and its search for lower states, in the DFT code, 2 runs (81 atoms): 562 to 1,292 s each on 16 vCPUs (Intel Xeon, Intel Xeon 6975P-C).", "RPBE single points that steer the search in the DFT code, 3 runs (81 atoms): 175 to 437 s each on 16 vCPUs (Intel Xeon, Intel Xeon 6975P-C)."]}